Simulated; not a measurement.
{"formula": "NiIrO4", "space_group": "Cmmm", "property": "magnetic ground state among collinear orders", "method": {"name": "r²SCAN+U (U = 2.4 eV on Ni)", "program": "The DFT code, and the DFT code for spin–orbit coupling, in r²SCAN's locally collinear form", "known_error": "On oxides and halides with a U in our tests, it told rightly whether a magnet has a net moment or is an antiferromagnet in 158 of 184, missed measured ordered moments by 0.3 μB on average, and gave an order to 10 of 11 that really have none. Its competing phases and elements may have used any of our builds. Put on one zero, their energies agreed within 0.13 meV per atom in nine of ten, but about one magnetic run in fifty ended in another state."}, "notes": ["The moments are spins alone, and a site's is that within a sphere whose radius is about 0.4 of its atom's shortest bond.", "A label such as O2 counts that element's sites, in the structure's order.", "The values with spin–orbit coupling rest on a further run, with no atom moved and the spins started along c. All the others leave it out."], "caution": "Some of these results are doubtful; see the notes after them.", "structure": {"cell": {"a": 6.234, "b": 6.464, "c": 3.083}, "sites": [["Ni", "2a", 0, 0, 0], ["Ir", "2c", 0.5, 0, 0.5], ["O", "4h", 0.205, 0, 0.5], ["O", "4i", 0, 0.3095, 0]], "relaxed_in": "r²SCAN+U (U = 2.4 eV on Ni)", "starting_structure": "a calculated one from the Open Quantum Materials Database"}, "values": {"magnetic_order": "antiferromagnetic", "kind_of_order_is_decided_in_this_method": true, "net_moment_μB_per_formula_unit": 0.0, "site_moments_μB": {"Ni": [1.6, -1.6], "Ir": [0.28, -0.28], "O2": [0.09, -0.09]}, "with_spin_orbit": {"sizes_of_spin_moments_μB": {"Ni": 1.6, "Ir": 0.2}}, "without_it_on_the_same_k_points": {"sizes_of_spin_moments_μB": {"Ni": 1.61, "Ir": 0.29}}, "list_of_orders": [{"order": "the ground state's order (spins opposed in none of the Ni–Ni pairs at 3.08 Å, all at 4.49 Å and none at 6.24 Å)", "energy_meV_per_magnetic_atom": -10.0}, {"order": "spins opposed in none of the Ni–Ni pairs at 3.08 Å, half at 4.49 Å and none at 6.24 Å", "energy_meV_per_magnetic_atom": -6.2}, {"order": "parallel spins on Ni with Ir opposed", "energy_meV_per_magnetic_atom": 0}, {"order": "spins opposed in half of the Ni–Ni pairs at 3.08 Å, none at 4.49 Å and none at 6.24 Å", "energy_meV_per_magnetic_atom": 83}, {"order": "spins opposed in all of the Ni–Ni pairs at 3.08 Å, all at 4.49 Å and none at 6.24 Å", "energy_meV_per_magnetic_atom": 141}]}, "ground_state": {"method": "r²SCAN+U", "program": "The DFT code, and the DFT code for spin–orbit coupling, in r²SCAN's locally collinear form", "energy_above_hull_meV_per_atom": 0}, "notes_on_the_results": {"notes": ["By their coarse meshes of k-points, the list's energies can be several meV off.", "The crystal's relaxation began in space group P2/m with 6 atoms in the primitive cell, and ended within 0.03 Å of the higher symmetry of space group Cmmm.", "Spins are parallel out to 3.08 Å, and opposed in all of the Ni–Ni pairs at 4.49 Å and in all at 5.45 Å. The spins form alternating (010) layers, 3.2 Å apart.", "This is the lowest state found from 12 collinear starts. The list's distances and energies, per Ni, are from rougher runs with fewer k-points, on the structure relaxed from parallel spins. With the two compared states relaxed and with the full k-points, this state lies 11.2 meV per Ni below the state whose large Ni spins are parallel. The list leaves out further states, from +86 up.", "The electrons with a U may settle in several states, and this is the lowest that a search found in this cell. A run that starts from free atoms' orbitals, with high parallel spins, ends instead in another metallic state. That lies 2 meV per atom above the lowest state that a search of the orbitals finds, with both on a starting guess that a learned potential had relaxed and DFT hadn't.", "The crystal comes out as a metal with its U, which suits insulators: a U favours moments, and an order of charges or orbitals that would open a gap can be missed.", "That build's U acts on slightly different orbitals, and its runs started from the ground state's moments, but not from its filling of the orbitals. Of the run without the coupling, the DFT code warned, as it usually does for a metal with a U, that a state with another order of spins, orbitals or charges may be lower and have a gap.", "With spin–orbit coupling, Ir's spin density can point many ways within each atom, and r²SCAN has no unique form for that. The run with it takes the locally collinear form, which follows the spin's direction at each point. The gap and Ir's spin can depend strongly on that choice, and on the code. The projected form, which is the DFT code's default and takes only the spin along one axis, tends to give narrower gaps, and the multicollinear form wider ones. None is known to be the most accurate.", "The integral of the spin density's size, whatever its direction, is 2.50 μB per formula unit with the coupling and 2.51 without it."]}}